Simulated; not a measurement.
{"formula": "Ag2Ga2TeSe3", "space_group": "C2", "property": "point defect", "of": {"defect": "Te vacancy"}, "method": {"name": "HSE06 supercell at one k-point, with the atoms held where r²SCAN+rVV10 left them after a search in PBEsol, and corrected for its size", "program": "VASP 6.6.1, with our DFT code for the band gap and the permittivities, and pydefect 0.10.1 for the correction", "known_error": "Seven anion vacancies' levels were 0.5 eV from measured ones on average."}, "notes": ["Charges from +2 to −2 were calculated, in a supercell of 48 atoms whose images lie 11.1 Å apart. There, at one mean-value k-point, away from Γ, VASP relaxed 13 defect structures with PBEsol, and then, with r²SCAN+rVV10, the best at each charge that the defect held. A relaxation stops, often at its first step in the second functional, once it is predicted to gain under 4 meV more in the first or 8 meV in the second, and that gain is counted. One that runs out of steps may have up to 50 meV left. The size correction (after Kumagai and Oba) uses a static permittivity of 10.8 to 11.1 by axis.", "Only the nearest neighbours are listed, so longer bonds may be left out.", "The remaining notes are on the crystal's structure and ground state.", "r²SCAN+rVV10 puts Cu's and Ag's filled d levels too high, so such a compound's gap is typically 0.6 to 1.1 eV too narrow, and can close."], "caution": "Some of these results are doubtful; see the notes after them.", "values": {"host_band_gap_eV": 1.37, "stable_charges": [2, 0, -1, -2], "transition_levels": [{"charges": "+2/0", "above_valence_band_eV": 0.54, "below_conduction_band_eV": 0.82}, {"charges": "0/-1", "above_valence_band_eV": 0.97, "below_conduction_band_eV": 0.4}, {"charges": "-1/-2", "above_valence_band_eV": 1.22, "below_conduction_band_eV": 0.14}]}, "structure": {"cell": {"a": 12.629, "b": 6.01, "c": 6.144, "beta": 117.71}, "sites": [["Ag", "4c", 0.1343, 0, 0.8754], ["Ga", "4c", 0.1276, 0.4748, 0.3867], ["Te", "2a", 0, 0.7146, 0], ["Se", "2b", 0, 0.2561, 0.5], ["Se", "4c", 0.251, 0.2306, 0.286]], "relaxed_in": "r²SCAN+rVV10", "starting_structure": "a calculated one from the Materials Project"}, "ground_state": {"method": "r²SCAN+rVV10", "program": "our DFT code", "energy_above_hull_meV_per_atom": 12, "magnetic_order": "none"}, "notes_on_the_results": {"notes": ["VASP then ran HSE06 on five of the defect's structures and on the perfect cell, with the atoms held. Those are the states that were stable in r²SCAN or might become so, and the hybrid hasn't tested any other charge. The valence-band top is the perfect cell's highest level, moved by r²SCAN's step from its k-point to the true top, and the gap of 1.4 eV is HSE06's by our DFT code. These values leave out spin–orbit coupling, which narrows the ground state's gap by 0.07 eV.", "As the Fermi level rises through the gap, the defect's charge goes from +2 to 0, then −1, then −2. (+2/0) lies 0.54 eV above the valence-band top and 0.82 eV below the conduction-band bottom. It takes more than one electron at once (negative U), and there the charge +1 lies 0.68 eV higher. (0/−1) lies 0.97 eV above the valence-band top and 0.40 eV below the conduction-band bottom. (−1/−2) lies 1.22 eV above the valence-band top and 0.14 eV below the conduction-band bottom.", "Counting from the valence-band top, the study from r²SCAN+rVV10's energies, in the same gap, has (+2/0) at 0.40 eV; (0/−1) at 0.63 eV; (−1/−2) at 1.20 eV.", "At a charge of +2, its 2 nearest Ga (at first 2.60 Å away) move about 0.75 Å outwards, and its 2 nearest Ag (at first 2.76 Å away) move about 0.45 Å outwards. At a charge of 0, its 2 nearest Ga (at first 2.60 Å away) move about 0.6 Å inwards, and its 2 nearest Ag (at first 2.76 Å away) move about 0.45 Å outwards. At a charge of −1, with one unpaired electron and 50% of the atoms' spin on two Ga and two Se, one Ag atom nearby moves 1.5 Å towards the site, and then has 2 Ga at 2.66 to 2.98 Å, 2 Ag at 2.74 to 3.41 Å and 2 Se at 2.79 to 2.98 Å, while one other Ag atom moves 1.5 Å towards the site. At a charge of −2, one Ag atom nearby moves 1.5 Å towards the site, and then has 2 Ga at 2.59 to 2.99 Å, 1 Ag at 2.79 Å and 2 Se at 2.80 to 2.97 Å, while one other Ag atom moves 1.5 Å towards the site.", "That near the conduction-band bottom, and at so high a charge, (−1/−2) may not lie in the gap at all, given the error of the correction for the cell's size."]}, "run_times": {"this_property": ["Our DFT code, r²SCAN single point, 2 runs (8 atoms): 11 s (48 k-points) and 19 s (200 k-points) on 4 vCPUs.", "Our DFT code, r²SCAN single point with band energies, 3 runs (8 atoms): from 8 s (120 k-points, bands at 5 k-points) to 81 s (120 k-points, bands at 194 k-points) on 4 vCPUs, summing to 1.7 min.", "Our DFT code, HSE06 single point with band energies (8 atoms, 75 k-points, bands at 2 k-points): 1.7 min on 16 vCPUs (AMD EPYC).", "Our DFT code, r²SCAN DFPT Γ-point phonons, permittivity and Born charges with their ground state (8 atoms, 120 k-points, 7×7×7 k-mesh for the density and further k-points of its own for the field's response): 2.9 min on 16 vCPUs (AMD EPYC).", "pydefect, finite-size charge corrections, 18 runs: 2 to 3 s each on 4 vCPUs, summing to 41 s.", "Its runs, timed or not, include those on the perfect crystal, and the semilocal search for the defect's structures."]}}